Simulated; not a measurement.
{"formula": "YSnF7", "space_group": "P2_1/c", "property": "point defect", "of": {"defect": "Al on Sn's site"}, "method": {"name": "r²SCAN supercell at one k-point, searched from several starting structures in PBEsol, corrected for its size, and set against HSE06's band edges", "program": "VASP 6.6.1, with our DFT code for the band edges and the permittivity, and pydefect 0.10.1 for the correction", "known_error": "Twenty-four acceptors' levels were 0.26 eV from measured ones on average, and mostly too deep; formation energies were 0.5 eV off for Schottky and Frenkel pairs, nearly all in halides, and a like calculation of neutral oxygen vacancies was 0.8 eV off."}, "notes": ["Charges from +1 to −1 were calculated, in a supercell of 72 atoms whose images lie 10.5 Å apart. There, at one mean-value k-point, away from Γ, VASP relaxed ten defect structures with PBEsol, and then, with r²SCAN, the best at each charge that the defect held. A relaxation stops, often at its first step in the second functional, once it is predicted to gain under 4 meV more in the first or 8 meV in the second, and that gain is counted. One that runs out of steps may have up to 50 meV left. The size correction (after Kumagai and Oba) uses a static permittivity of 5.8 to 6.6 by axis.", "Only the nearest neighbours are listed, so longer bonds may be left out.", "The remaining notes are on the crystal's structure and ground state.", "The gap of a halide in r²SCAN is typically 25 to 35% too narrow, by our tests."], "caution": "Some of these results are doubtful; see the notes after them.", "values": {"stable_charges": null, "transition_levels": null, "formation_energy_with_fermi_level_at_valence_band_top_eV": null, "formation_energy_with_fermi_level_in_mid_gap_eV": null}, "structure": {"cell": {"a": 8.868, "b": 5.563, "c": 11.966, "beta": 117.62}, "sites": [["Y", "4e", 0.1866, 0.2416, 0.2654], ["Sn", "4e", 0.2719, 0.7433, 0.0431], ["F", "4e", 0.0226, 0.7415, 0.9462], ["F", "4e", 0.0327, 0.5864, 0.7332], ["F", "4e", 0.2558, 0.5448, 0.1741], ["F", "4e", 0.2723, 0.0252, 0.1426], ["F", "4e", 0.2782, 0.055, 0.4553], ["F", "4e", 0.2908, 0.5492, 0.4171], ["F", "4e", 0.479, 0.2268, 0.3605]], "relaxed_in": "r²SCAN", "starting_structure": "a calculated one from the Materials Project"}, "ground_state": {"method": "r²SCAN", "program": "our DFT code", "energy_above_hull_meV_per_atom": 0, "magnetic_order": "none"}, "notes_on_the_results": {"notes": ["The band edges are HSE06's, by our DFT code, 7.7 eV apart. Aligned by the mean electrostatic potential, HSE06's valence-band top lies 1.08 eV below r²SCAN's, and its conduction-band bottom 0.35 eV above r²SCAN's, whose gap is 6.24 eV with the supercell's settings. These values leave out spin–orbit coupling, which hardly changes the ground state's gap. Unless it is said below, a deep level stays put while those edges move, so its depth changes by that edge's shift.", "The defect's levels aren't settled, since at a charge of +1 a run didn't finish or didn't settle.", "The study goes on without counting those runs of the defect, so none of the numbers below is settled. That leaves no calculated state at a charge of +1, though one there may be stable. It may lie far lower, so any formation energy below may be far too high, and any charge beyond those that were calculated is a guess. As the Fermi level rises through the gap, the defect's charge goes from 0 to −1. (0/−1) lies 3.37 eV above the valence-band top and 4.30 eV below the conduction-band bottom: its hole traps itself on a pair of F that were 2.55 Å apart. That comes from the closed shell's own orbital, counted from the band edge, which avoids the self-interaction that spreads such a carrier. This level moves with that edge, so HSE06's shift is no part of its depth. A missing state could only deepen the acceptor level.", "At a charge of −1, it has 6 F at 1.83 to 1.86 Å, where Sn had 6 F at 1.97 Å. At a charge of 0 the defect has the trapped hole. It is shared by two F, which close from 2.55 to 1.99 Å and hold 49% of its orbital each.", "Formation energy, not settled: 0.16 eV with the Fermi level in mid-gap (0.63 eV at the valence-band top and −3.67 eV at the conduction-band bottom), under the conditions of growth that favour the defect most, with chemical potentials, counted from the elements at 0 K, of −12.21 eV for Al and −9.35 eV for Sn, in equilibrium with F₂ gas at 1000 K and 1 bar, solid YF₃ from the Materials Project and solid AlF₃ from the Materials Project. Where the energy is below zero, the defect would form until it had moved the Fermi level.", "At a charge of 0 the defect can capture an electron from the conduction-band bottom, which frees 4.30 eV. Its luminescence isn't settled, since its levels aren't, so these numbers are only for information. The atoms then move, by 5.0 amu^½ Å in mass-weighted distance, and give 2.79 eV to phonons, so the emission peaks at 1.51 eV. Of that relaxation, 0.64 eV is the correction for the cell's size, mostly for the ions' polarisation beyond it. The motion and its forces are only those within the cell. By the forces that set off that motion, the phonons' mean energy is 55 meV, and so the Huang–Rhys factor is 51. That makes the band 0.92 eV wide at half its height in the cold, and 1.04 eV at 300 K. The two states' parabolas cross 0.21 eV up, which is the classical barrier to capture without light. Any error in HSE06's gap passes into these energies."]}, "run_times": {"this_property": ["Our DFT code, r²SCAN single point (36 atoms, 24 k-points): 19 s on 4 vCPUs (Intel Xeon).", "Our DFT code, HSE06 single point (36 atoms, 12 k-points): 1.7 min on 16 vCPUs (Intel Xeon).", "Our DFT code, r²SCAN single point with band energies (36 atoms, 48 k-points, bands at 4 k-points): 18 s on 16 vCPUs (Intel Xeon).", "Our DFT code, r²SCAN DFPT Γ-point phonons, permittivity and Born charges with their ground state (36 atoms, 24 k-points, further k-points of its own for the field's response): 2.0 min on 16 vCPUs (AMD EPYC).", "pydefect, finite-size charge corrections, 17 runs: 2 to 3 s each on 4 vCPUs, summing to 43 s.", "Its runs, timed or not, include those on the perfect crystal, and any on an element, but not those behind its hull of competing phases."]}}